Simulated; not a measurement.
{"film": "amorphous Ga–Zn oxide (Ga:Zn = 1:1)", "defect": "one H in an oxygen vacancy", "method": "Plane-wave PAW DFT in VASP 6.6.1, with the potentials In_d, Ga_d_GW, Zn, O and H, at 450 eV, in a periodic amorphous cell of about 72 metal atoms, made self-consistent at the one k-point (¼, ¼, ¼). Each run begins with a rough one in PBEsol, which in a charged cell gives a BRMIX warning, as it starts from neutral atoms. Every run is a single point at a structure that r²SCAN relaxed in our DFT code, in a cell that a learned potential had quenched. A defect's structure is a minimum from a search about one site. It needn't be the lowest there, nor its charge the stable one. The cell has one defect for about 100 O, and a uniform background cancels any charge. Its O are matched to the perfect film's by the least movement, which also names any vacant site, and a distance from the defect is from the nearest of that site and its H. r²SCAN and LAK are meta-GGAs, and HSE06 is a screened hybrid. A hyperfine coupling, as ESR or ENDOR sees it, is between the cell's one unpaired electron and a nucleus, with the atoms at rest, scalar relativity and no spin–orbit coupling. It has an isotropic (Fermi contact) part and a dipolar one, and its principal values include both. The core's polarisation is included for O, and left out for the metals. The nuclear g-factors are 5.586 for ¹H, −0.758 for ¹⁷O, 1.231 for ¹¹⁵In, 1.344 for ⁶⁹Ga and 0.350 for ⁶⁷Zn, from PySCF's table. An atom's spin is that within its own sphere, so the atoms' spins add up to less than one, and H's small sphere holds only about 37% of a neutral H atom's. The spread is the share of the atoms over which the spin lies, by the participation ratio of their spins' sizes. The pattern's standard deviation is that in field of all the ESR lines together, resolved splittings included, from the couplings of all the cell's In, Ga and H, taken as those isotopes, over all directions, at a g of 2 and in a much greater field. It isn't one line's width, and where one nucleus gives most of it, ESR may see separate lines. In, Ga and Zn count as bonded to O within 2.65, 2.35 and 2.5 Å, and to H within 2.45, 2.2 and 2.25, and H to O within 1.3.", "film's_making": "The film is modelled by 8 cubic, periodic and stoichiometric cells of 162 atoms, with no surface and no hydrogen of their own. A learned potential cooled each from a melt, at 10 K/ps from 1,900 to 700 K, at no pressure. r²SCAN relaxed the cells to zero pressure, though a cube keeps a shear stress of about 1 GPa, and aged them: it put a vacancy (neutral, and +2) or a proton at each O, or a hydride beside each metal atom, relaxed, undid that and relaxed again, and kept any form that was over 0.04 eV lower with no O–O or metal–metal bond. A wider search can still find lower ones. A sputtered or ALD film isn't made so, and its structure may differ.", "known_errors": "Such a form is almost never the stable one, and many sites have none. Of about 2,100, 99% lay over the mean of the two neighbouring charges in HSE06, and a neutral H atom by 1.7 to 3.2 eV. In eight small radicals in r²SCAN, each element's largest principal values were on average within 3% of those of PySCF with all electrons. In another, whose spin lies in a p orbital of O, r²SCAN's isotropic part there was 50% too large, and HSE06's 4%. At a Zn with spin in its d shell, the core's term that is left out can exceed the isotropic coupling. In six defects' cells in r²SCAN, four k-points moved the largest isotropic coupling by at most 3%, though in three the gap closed, so a larger cell, which wasn't tried, might not hold the electron so. LAK's and HSE06's values are at r²SCAN's structure, and would differ at their own. No second code has repeated a film.", "lab_check": "Against the largest principal values at ten nuclei, of interstitial Zn in ZnSe, H in CaF₂, muonium in MgO and the radicals ZnH, GaO and InO, HSE06's median miss was 5%, with eight within 30%, which passes our bars of 15% and three quarters. r²SCAN's was 5%, and LAK's 6%. But the only Ga and In among them, in GaO and InO, were 46 and 68% too small in HSE06, 30 and 44% in r²SCAN, and 10 and 12% in LAK. We found no measured coupling of a vacancy, or in a film.", "series": "Hyperfine couplings: single H atoms in oxygen vacancies in amorphous Ga–Zn oxide (Ga:Zn = 1:1)", "cell": {"name": "cell 2, site 115", "atoms_with_no_defect": "Ga36 Zn36 O90", "side_Å": 12.53, "film's_density_g/cm³": 5.17}, "charge": "0", "hydrogen_is": "H on metal", "metals_about_the_vacant_site_in_the_perfect_film": "Ga2Zn", "atoms_within_4_Å_of_the_defect_or_described_below,_by_their_numbers_in_this_cell,_xyz_in_Å": "the vacant site: 0.44 -0.14 0.39; H 161: 0.00 0.00 0.00; Ga 32: 0.52 -0.04 -1.51; Zn 49: -0.65 -1.32 1.39; O 121: 1.33 -1.13 1.82; Ga 17: 2.35 0.37 1.53; O 152: 2.78 0.62 -0.18; O 103: -1.04 -0.51 -2.45; O 156: -2.11 -1.91 0.18; O 97: 1.00 1.52 -2.33; O 90: 1.50 1.82 2.34; O 87: 1.70 -1.33 -2.11; Zn 40: -2.22 1.03 -2.07; O 119: -1.48 -0.43 2.98; Zn 41: -0.16 1.31 3.26; Ga 30: 1.64 -2.95 1.63; Zn 43: -1.69 -2.20 -1.86; O 149: -0.18 -3.30 1.67; Zn 52: 2.46 2.25 -1.20; O 158: -1.59 2.75 -1.51; O 145: 2.30 -3.34 0.00; Ga 26: 3.05 -2.26 -1.28; O 95: -3.71 0.50 0.98; Ga 34: 4.00 -0.28 3.73; Ga 22: 5.56 1.57 1.75; O 99: 5.03 1.23 3.64", "about_this_form": ["A wider search in r²SCAN has since found a lower form at this site and charge."], "electrons": "one more than O²⁻, OH⁻, H⁻ and H₂ need", "energy_over_the_mean_of_the_two_neighbouring_charges'_forms_in_HSE06_in_dft,_which_is_positive_if_this_form_is_never_the_stable_one_eV": 1.46, "spin's_spread": {"r²SCAN": 0.053, "LAK": 0.053, "HSE06": 0.047}, "atom_with_the_most_spin_in_its_sphere": {"r²SCAN": "Ga 34", "LAK": "Ga 34", "HSE06": "Ga 34"}, "nuclei,_which_are_any_H_and_the_atoms_with_the_most_spin_or_contact_density": [{"nucleus": "¹H of atom 161", "neighbours_(and_how_many_O_each_metal_has)": "Ga at 1.60 Å (3 O), Zn at 2.03 Å (4 O); nearest O at 2.52 and 2.71 Å", "spin_in_s,_p_and_d": {"r²SCAN": "0.003 0.000 0.000", "LAK": "0.003 0.000 0.000", "HSE06": "0.002 0.000 0.000"}, "isotropic_coupling_MHz": {"r²SCAN": 12.1, "LAK": 10.4, "HSE06": 8.9}, "principal_values_MHz": {"r²SCAN": [10.9, 11.6, 13.9], "LAK": [9.2, 9.8, 12.2], "HSE06": [7.7, 8.3, 10.7]}}, {"nucleus": "⁶⁹Ga of atom 34", "neighbours": "O at 1.83, 1.83 and 1.86 Å; nearest metal Ga at 2.83 Å", "from_the_defect_Å": 4.89, "in_the_perfect_film": "O at 1.83, 1.83, 1.86 and 1.92 Å; nearest metal Ga at 3.04 Å", "moved_from_there_Å": 0.31, "spin_in_s,_p_and_d": {"r²SCAN": "0.054 0.091 0.012", "LAK": "0.055 0.091 0.012", "HSE06": "0.056 0.096 0.014"}, "isotropic_coupling_MHz": {"r²SCAN": 1009, "LAK": 1032, "HSE06": 1026}, "principal_values_MHz": {"r²SCAN": [944, 947, 1135], "LAK": [963, 966, 1167], "HSE06": [959, 962, 1158]}}, {"nucleus": "⁶⁹Ga of atom 17", "neighbours": "O at 1.78, 1.83 and 1.87 Å; nearest metal Ga at 2.83 Å", "from_the_defect_Å": 2.29, "in_the_perfect_film": "O at 1.77, 1.85, 1.86 and 1.90 Å; nearest metal Ga at 3.07 Å", "moved_from_there_Å": 0.48, "spin_in_s,_p_and_d": {"r²SCAN": "0.027 0.063 0.017", "LAK": "0.027 0.062 0.016", "HSE06": "0.030 0.069 0.017"}, "isotropic_coupling_MHz": {"r²SCAN": 493, "LAK": 481, "HSE06": 523}, "principal_values_MHz": {"r²SCAN": [444, 446, 590], "LAK": [428, 429, 586], "HSE06": [471, 473, 626]}}, {"nucleus": "¹⁷O of atom 99", "neighbours_(and_how_many_O_each_metal_has)": "Ga at 1.83 Å (3 O), Zn at 1.94 Å (4 O), Ga at 1.99 Å (5 O)", "from_the_defect_Å": 5.79, "in_the_perfect_film": "Ga at 1.83 Å (4 O), Zn at 1.97 Å (4 O), Ga at 2.02 Å (5 O)", "moved_from_there_Å": 0.52, "spin_in_s,_p_and_d": {"r²SCAN": "0.004 0.088 0.000", "LAK": "0.004 0.088 0.000", "HSE06": "0.004 0.086 0.000"}, "isotropic_coupling_MHz": {"r²SCAN": -32.1, "HSE06": -29.6}, "principal_values_MHz": {"r²SCAN": [-14.6, -14.9, -67.0], "LAK": [-18.8, -19.3, -68.8], "HSE06": [-12.1, -12.4, -64.3]}}, {"nucleus": "¹⁷O of atom 121", "neighbours_(and_how_many_O_each_metal_has)": "Ga at 1.83 Å (3 O), Ga at 1.87 Å (4 O), Zn at 2.04 Å (4 O)", "from_the_defect_Å": 1.96, "in_the_perfect_film": "Ga at 1.90 Å (4 O), Ga at 1.92 Å (4 O), Ga at 1.95 Å (4 O)", "moved_from_there_Å": 1.33, "spin_in_s,_p_and_d": {"r²SCAN": "0.005 0.077 0.000", "LAK": "0.006 0.080 0.000", "HSE06": "0.006 0.071 0.000"}, "isotropic_coupling_MHz": {"r²SCAN": -45.7, "LAK": -49.8, "HSE06": -44.4}, "principal_values_MHz": {"r²SCAN": [-30.0, -30.6, -76.5], "LAK": [-34.7, -35.2, -79.6], "HSE06": [-29.5, -30.2, -73.5]}}, {"nucleus": "⁶⁷Zn of atom 49", "neighbours": "O at 1.98, 2.00, 2.04 and 2.05 Å; H at 2.03 Å; nearest metal Ga at 2.82 Å", "from_the_defect_Å": 1.9, "in_the_perfect_film": "O at 1.93, 1.94, 1.97 and 1.98 Å; nearest metal Zn at 2.92 Å", "moved_from_there_Å": 0.18, "spin_in_s,_p_and_d": {"r²SCAN": "0.002 0.002 0.004", "LAK": "0.002 0.003 0.004", "HSE06": "0.002 0.002 0.003"}, "isotropic_coupling_MHz": {"r²SCAN": 8.3, "LAK": 8.9, "HSE06": 7.1}, "principal_values_MHz": {"r²SCAN": [7.0, 7.5, 10.3], "LAK": [7.7, 8.1, 11.0], "HSE06": [6.1, 6.4, 8.7]}}, {"nucleus": "⁶⁹Ga of atom 22", "neighbours": "O at 1.88, 1.89, 1.95, 1.99 and 2.00 Å; nearest metal Ga at 3.11 Å", "from_the_defect_Å": 5.58, "in_the_perfect_film": "O at 1.88, 1.91, 1.93, 2.01 and 2.02 Å; nearest metal Ga at 3.13 Å", "moved_from_there_Å": 0.12, "spin_in_s,_p_and_d": {"r²SCAN": "-0.001 -0.002 0.000", "LAK": "-0.001 -0.002 0.000", "HSE06": "-0.001 -0.002 0.000"}, "isotropic_coupling_MHz": {"r²SCAN": -16.4, "LAK": -18.0, "HSE06": -15.8}, "principal_values_MHz": {"r²SCAN": [-16.1, -16.4, -16.7], "LAK": [-17.6, -18.0, -18.6], "HSE06": [-15.4, -15.9, -16.1]}}], "ESR_pattern's_standard_deviation_mT": {"whole": {"r²SCAN": 45.1, "LAK": 45.8, "HSE06": 46.3}, "without_the_nucleus_that_adds_most": {"r²SCAN": 19.9, "LAK": 19.5, "HSE06": 21.1}}, "run_times": ["r²SCAN single point with spin, and hyperfine couplings, in VASP (162 atoms): 1,649 s on 16 vCPUs (Intel Xeon).", "LAK single point with spin, and hyperfine couplings, in VASP (162 atoms): 954 s on 16 vCPUs (AMD EPYC).", "HSE06 single point with spin, and hyperfine couplings, in VASP (162 atoms): 3,892 s on 32 vCPUs (AMD EPYC)."]}